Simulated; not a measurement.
{"material": "amorphous SiO₂/largely crystalline HfO₂ with an oxide layer of 50% Ga and 50% Yb", "family": "dipole layers between amorphous silica and largely crystalline hafnia", "design": {"dopant": "Ga", "codopant": "Yb", "share": 50}, "added_cations_1e14_per_cm2": {"Ga": 3.63, "Yb": 3.63}, "method": "Learned potentials made this structure. NEP89 quenched the two films, and PET-MAD relaxed them, and then, with every mass set to 25 u, melted the middle of the stack at 5000 K, held it at 3200 K for 4.5 ps, cooled it to 1400 K in 9 ps and then to 100 K, and relaxed it. r²SCAN in VASP at 420 eV (PAW, Γ point, dipole correction) then relaxed it for up to 12 steps, towards 0.12 eV/Å. Atoms tagged 0 stayed where the potentials put them, and those tagged 2 moved as one body. A threshold shift is the vacuum step of a blank, which is the same stack with a layer of HfO₂, less this stack's. The learned potential is poor for open 4f shells, so it melted Lu in place of Yb, and only the DFT relaxation tells the two apart. There Yb is trivalent, with its 4f electrons held in the core, so their levels are left out of the gap. Our DFT code has no PAW file of Eu, Gd or Yb with 4f in the core, so VASP calculated these cells. The undoped ones are our DFT code's.", "check_against_measurements": "This method missed its check: for six elements, differences between mean shifts were 0.32 V off, where 0.25 was allowed and predicting no change gives 0.44. That supports a large change's direction, and not its size. The other quantities are unchecked. No measured shift was compared for Ga. No measured shift was compared for Yb.", "limits": "There is no silicon channel, gate metal or fixed charge, and the layer was put at the interface by hand. The potentials have no explicit long-range electrostatics. PET-MAD's energies favour large dipoles more than r²SCAN's do, so it probably exaggerates differences between layers. The slab's free faces can set its gap. The melt's height is fixed by an assumed volume for each oxide, which the added thickness mostly repeats.", "note": "This is one small glass. Its step scatters from glass to glass by 0.6 to 1.2 V, depending on the layer, so only the mean of many is a prediction. A state's shares are of its weight inside VASP's PAW spheres, and another division would give other shares.", "zero_of_the_shifts": "The blank only adds HfO₂ to HfO₂, which should shift nothing, yet its vacuum step lies 0.26 ± 0.05 V from that of the stack with no layer, for an unknown cause. So the zero of these shifts is unsure by about that much, and those from the blank were mostly more negative than the measured ones.", "threshold_shift_of_all_cells_V": {"mean": 0.029, "standard_error": 0.077, "cells": 128, "mean_from_the_stack_with_no_layer": 0.294}, "r2SCAN": {"vacuum_step_hafnia_less_silica_eV": -1.458, "slab_gap_eV": 4.317, "highest_filled_state_shares": {"Si": 0.0, "O": 0.93, "Hf": 0.05, "Yb": 0.01, "Ga": 0.0}, "lowest_empty_state_shares": {"Si": 0.0, "O": 0.14, "Hf": 0.86, "Yb": 0.0, "Ga": 0.0}, "threshold_shift_V": -0.407, "largest_force_left_eV_per_angstrom": 0.176, "dopants": {"Ga": {"effective_coordination_number": 4.1, "oxygen_bond_angstrom": 1.871, "share_of_its_oxygens_on_Si": 0.44, "share_of_its_oxygens_on_Hf": 0.5}, "Yb": {"effective_coordination_number": 4.54, "oxygen_bond_angstrom": 2.155, "share_of_its_oxygens_on_Si": 0.81, "share_of_its_oxygens_on_Hf": 0.31}}, "Si_O_Si_bridges": 38, "oxygens_on_one_Si": 20, "O_O_bonds": 0}, "structure_from_the_learned_potentials": {"cell_angstrom": [10.5, 10.5, 29.0], "elements": "Si O O O O Si O Si O O O O O O O O Si O O O O Si Si O Si Si Si Si O O O O O O O O O Si O O O Si Si O O O Si O Si Si Si Si O O Si O O O O O O O Si Si O O Si Si O Si O O O O O O O Hf O O O O O O Hf Hf Hf Hf Hf Hf Hf O O Hf Hf Hf Hf Hf Hf Hf Hf Hf Hf O O O O O Hf O O O Hf O O Hf O O O O O O O O O O O O O Hf O O Hf O O O O O Hf O O O O O O O Yb O Yb O O O O Yb O Ga O O Yb Ga O Ga O Ga", "tags": "00000110011001011111111110001000100000011011111001110100100101001111111022111212111212111222212111111221221221112122111222122212221122221112211211111111111111111111", "positions_angstrom": [[9.438, 1.567, 7.497], [3.667, 6.087, 7.656], [10.252, 8.343, 5.876], [7.912, 2.169, 7.65], [0.241, 3.894, 8.778], [7.245, 9.152, 11.432], [8.448, 8.46, 15.984], [0.986, 3.529, 7.404], [6.335, 0.138, 7.411], [4.404, 4.249, 10.903], [0.115, 9.625, 13.652], [3.45, 8.221, 9.18], [4.907, 9.695, 5.519], [1.571, 2.205, 10.697], [9.073, 8.654, 8.376], [8.653, 3.815, 13.17], [0.83, 7.178, 11.457], [2.921, 3.08, 16.05], [0.967, 5.658, 10.725], [2.24, 7.679, 11.989], [5.148, 4.322, 15.0], [5.366, 5.478, 11.105], [7.54, 9.74, 16.346], [8.361, 9.385, 12.618], [10.248, 5.002, 9.803], [6.342, 1.71, 7.766], [2.511, 9.424, 8.589], [1.383, 8.343, 6.08], [7.15, 0.009, 10.56], [2.467, 2.821, 7.527], [5.47, 8.047, 7.46], [5.261, 2.635, 6.95], [7.353, 2.439, 11.387], [9.355, 0.16, 6.716], [1.267, 4.969, 6.73], [10.402, 2.577, 6.641], [9.43, 6.233, 9.116], [3.481, 10.419, 5.931], [10.253, 1.352, 8.891], [1.772, 10.294, 9.713], [5.247, 6.514, 9.799], [2.72, 5.62, 6.41], [9.264, 2.67, 14.175], [9.331, 4.175, 10.83], [5.883, 1.913, 9.288], [5.43, 2.333, 16.762], [4.841, 8.843, 15.786], [7.583, 8.795, 6.131], [6.082, 9.27, 6.596], [6.274, 1.377, 10.766], [4.5, 3.56, 16.264], [9.198, 7.743, 9.648], [2.229, 6.995, 5.646], [10.214, 0.432, 11.345], [9.071, 9.065, 6.787], [2.196, 9.582, 5.361], [8.976, 1.202, 13.612], [1.453, 8.596, 7.686], [3.56, 4.339, 5.743], [7.879, 7.939, 10.544], [3.37, 10.364, 7.571], [0.052, 8.159, 10.447], [4.518, 7.212, 8.468], [3.714, 2.834, 6.43], [4.966, 1.236, 11.641], [6.934, 5.056, 11.391], [9.573, 10.467, 12.738], [7.985, 3.868, 11.663], [3.663, 9.14, 14.693], [0.712, 0.985, 10.161], [10.309, 6.76, 12.643], [3.457, 1.497, 5.5], [0.115, 9.807, 21.613], [3.619, 2.033, 21.821], [3.407, 2.577, 18.543], [7.188, 9.164, 17.867], [2.13, 0.136, 18.774], [7.118, 0.56, 23.201], [5.465, 3.596, 19.85], [7.114, 9.806, 21.614], [0.96, 8.317, 15.644], [4.044, 6.38, 19.366], [1.687, 3.39, 20.058], [5.366, 6.967, 23.632], [7.296, 4.77, 19.478], [3.617, 0.559, 23.2], [8.758, 2.076, 17.685], [6.865, 10.086, 19.61], [1.165, 6.618, 16.787], [1.866, 8.398, 22.097], [8.866, 3.151, 22.117], [8.864, 4.525, 23.586], [1.867, 1.71, 23.637], [8.602, 7.508, 18.115], [5.366, 8.397, 22.097], [0.311, 9.598, 19.407], [1.644, 1.885, 17.864], [1.724, 10.016, 14.818], [4.758, 6.664, 17.615], [3.382, 4.474, 19.412], [3.669, 9.429, 19.405], [7.115, 5.817, 23.211], [3.615, 5.818, 23.211], [8.791, 8.882, 19.866], [8.865, 6.966, 23.632], [5.364, 9.772, 23.564], [7.229, 1.414, 18.838], [1.864, 4.525, 23.586], [5.367, 3.149, 22.118], [1.954, 8.506, 20.034], [7.675, 5.86, 14.741], [8.327, 0.612, 16.395], [0.116, 5.816, 23.21], [5.374, 7.318, 15.455], [3.614, 4.557, 21.632], [0.117, 0.56, 23.2], [4.983, 0.49, 19.407], [6.102, 9.84, 15.581], [10.188, 0.832, 18.572], [0.115, 4.558, 21.63], [5.366, 4.525, 23.585], [7.116, 4.559, 21.631], [1.576, 5.459, 18.549], [0.116, 2.035, 21.821], [8.869, 9.77, 23.565], [1.865, 6.966, 23.63], [8.75, 3.073, 15.653], [3.616, 7.281, 21.815], [0.115, 7.28, 21.813], [8.866, 8.396, 22.097], [9.446, 6.115, 16.839], [8.814, 3.386, 19.96], [1.868, 3.149, 22.117], [8.867, 1.709, 23.639], [7.116, 7.28, 21.814], [7.118, 2.035, 21.822], [0.351, 2.95, 14.148], [7.686, 3.941, 17.69], [0.044, 4.511, 19.472], [5.369, 1.71, 23.639], [1.867, 9.772, 23.565], [0.648, 5.77, 14.99], [0.082, 8.095, 18.106], [3.611, 9.806, 21.612], [4.484, 4.647, 17.521], [2.618, 3.831, 13.222], [3.373, 2.598, 11.65], [2.48, 0.961, 13.581], [0.772, 4.801, 13.16], [0.059, 3.235, 17.84], [5.465, 8.608, 20.003], [3.058, 6.681, 16.592], [1.397, 0.922, 16.128], [4.094, 8.148, 12.75], [6.787, 6.392, 18.24], [8.273, 4.842, 16.147], [5.064, 6.222, 12.643], [9.011, 5.969, 19.515], [9.733, 7.513, 14.558], [2.172, 2.522, 14.472], [4.361, 8.834, 17.375], [5.892, 5.83, 14.333], [5.832, 8.81, 12.041], [5.305, 2.114, 18.578]]}, "structure_after_r2SCAN": {"cell_angstrom": [10.5, 10.5, 29.0], "elements": "Si O O O O Si O Si O O O O O O O O Si O O O O Si Si O Si Si Si Si O O O O O O O O O Si O O O Si Si O O O Si O Si Si Si Si O O Si O O O O O O O Si Si O O Si Si O Si O O O O O O O Hf O O O O O O Hf Hf Hf Hf Hf Hf Hf O O Hf Hf Hf Hf Hf Hf Hf Hf Hf Hf O O O O O Hf O O O Hf O O Hf O O O O O O O O O O O O O Hf O O Hf O O O O O Hf O O O O O O O Yb O Yb O O O O Yb O Ga O O Yb Ga O Ga O Ga", "tags": "00000110011001011111111110001000100000011011111001110100100101001111111022111212111212111222212111111221221221112122111222122212221122221112211211111111111111111111", "positions_angstrom": [[9.438, 1.567, 7.497], [3.667, 6.087, 7.656], [10.252, 8.343, 5.876], [7.912, 2.169, 7.65], [0.241, 3.894, 8.778], [7.212, 9.102, 11.445], [8.359, 8.314, 15.901], [0.986, 3.529, 7.404], [6.335, 0.138, 7.411], [4.417, 4.223, 10.862], [0.076, 9.769, 13.629], [3.45, 8.221, 9.18], [4.907, 9.695, 5.519], [1.602, 2.184, 10.676], [9.073, 8.654, 8.376], [8.52, 3.804, 13.142], [0.929, 7.244, 11.36], [2.706, 3.188, 15.984], [1.098, 5.76, 10.592], [2.293, 7.789, 11.954], [4.967, 4.272, 14.93], [5.401, 5.439, 11.028], [7.474, 9.609, 16.29], [8.39, 9.301, 12.607], [10.346, 5.063, 9.781], [6.342, 1.71, 7.766], [2.511, 9.424, 8.589], [1.383, 8.343, 6.08], [7.118, -0.011, 10.629], [2.467, 2.821, 7.527], [5.47, 8.047, 7.46], [5.261, 2.635, 6.95], [7.596, 2.449, 11.088], [9.355, 0.16, 6.716], [1.267, 4.969, 6.73], [10.402, 2.577, 6.641], [9.43, 6.233, 9.116], [3.481, 10.419, 5.931], [10.253, 1.352, 8.891], [1.763, 10.284, 9.71], [5.267, 6.505, 9.764], [2.72, 5.62, 6.41], [9.064, 2.616, 14.152], [9.535, 4.331, 11.002], [5.84, 1.85, 9.284], [5.16, 2.232, 16.674], [4.722, 8.844, 15.712], [7.583, 8.795, 6.131], [6.082, 9.27, 6.596], [6.345, 1.429, 10.766], [4.305, 3.518, 16.195], [9.204, 7.749, 9.646], [2.229, 6.995, 5.646], [10.171, 0.465, 11.306], [9.071, 9.065, 6.787], [2.196, 9.582, 5.361], [8.752, 1.19, 13.497], [1.453, 8.596, 7.686], [3.56, 4.339, 5.743], [7.869, 7.922, 10.532], [3.37, 10.364, 7.571], [0.074, 8.212, 10.392], [4.518, 7.212, 8.468], [3.714, 2.834, 6.43], [5.138, 1.472, 11.787], [6.991, 5.026, 11.21], [9.502, 10.509, 12.673], [8.06, 3.888, 11.562], [3.572, 9.268, 14.647], [0.716, 0.982, 10.146], [10.37, 6.834, 12.522], [3.457, 1.497, 5.5], [-0.142, 9.768, 21.483], [3.362, 1.994, 21.691], [3.162, 2.545, 18.492], [7.047, 9.041, 17.789], [1.89, 0.088, 18.765], [6.861, 0.522, 23.072], [5.236, 3.516, 19.778], [6.856, 9.768, 21.485], [0.903, 8.365, 15.55], [3.801, 6.357, 19.218], [1.384, 3.363, 19.916], [5.108, 6.928, 23.503], [7.014, 4.701, 19.382], [3.36, 0.52, 23.07], [8.527, 2.013, 17.649], [6.613, 9.992, 19.486], [0.916, 6.64, 16.685], [1.609, 8.359, 21.968], [8.61, 3.112, 21.987], [8.607, 4.486, 23.456], [1.61, 1.672, 23.507], [8.401, 7.38, 18.148], [5.109, 8.358, 21.967], [0.076, 9.554, 19.322], [1.377, 1.854, 17.914], [1.687, 10.112, 14.794], [4.524, 6.586, 17.482], [3.094, 4.461, 19.292], [3.417, 9.357, 19.318], [6.858, 5.778, 23.082], [3.358, 5.779, 23.081], [8.564, 8.802, 19.791], [8.608, 6.927, 23.502], [5.108, 9.733, 23.434], [6.985, 1.311, 18.744], [1.607, 4.486, 23.456], [5.11, 3.11, 21.988], [1.697, 8.437, 19.926], [7.577, 5.81, 14.8], [8.26, 0.484, 16.378], [-0.142, 5.778, 23.08], [5.103, 7.306, 15.209], [3.357, 4.518, 21.502], [-0.14, 0.522, 23.07], [4.738, 0.391, 19.275], [6.042, 9.754, 15.52], [9.975, 0.817, 18.573], [-0.142, 4.52, 21.501], [5.109, 4.487, 23.456], [6.859, 4.52, 21.501], [1.363, 5.442, 18.477], [-0.141, 1.997, 21.692], [8.612, 9.731, 23.435], [1.608, 6.928, 23.501], [8.489, 2.966, 15.611], [3.359, 7.242, 21.686], [-0.142, 7.241, 21.684], [8.609, 8.357, 21.968], [9.381, 5.821, 17.166], [8.57, 3.342, 19.842], [1.611, 3.111, 21.987], [8.61, 1.67, 23.509], [6.859, 7.241, 21.684], [6.861, 1.996, 21.693], [0.143, 2.906, 14.186], [7.435, 3.849, 17.624], [-0.248, 4.541, 19.296], [5.112, 1.671, 23.51], [1.61, 9.733, 23.436], [0.213, 5.869, 14.938], [-0.152, 8.073, 17.998], [3.354, 9.767, 21.482], [4.326, 4.581, 17.473], [2.32, 3.942, 13.118], [3.354, 2.639, 11.722], [2.406, 1.074, 13.564], [0.419, 4.798, 13.091], [-0.203, 3.184, 17.745], [5.212, 8.552, 19.898], [2.821, 6.546, 16.481], [1.301, 0.9, 16.168], [4.125, 8.001, 12.872], [6.565, 6.32, 18.118], [8.214, 4.771, 16.156], [5.138, 6.122, 12.572], [8.672, 5.947, 19.615], [9.713, 7.776, 14.326], [1.994, 2.633, 14.416], [4.198, 8.753, 17.272], [5.842, 5.723, 14.302], [5.821, 8.742, 12.092], [5.048, 2.047, 18.502]]}, "run_times": ["melt and quench of 2 cells with the learned potential PET-MAD, 64 runs (164 atoms): 2,583 to 5,877 s each on 4 vCPUs (AMD EPYC, Intel Xeon).", "r²SCAN relaxation in VASP, 128 runs (164 atoms): 961 to 6,635 s each on 16 vCPUs (AMD EPYC, Intel Xeon).", "HSE06 single point in VASP, 4 runs (164 atoms): 1,147 to 1,885 s each on 16 vCPUs (AMD EPYC, Intel Xeon)."]}